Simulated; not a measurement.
{"formula": "Sc4WRu5", "space_group": "P4/mmm", "property": "plasma frequency and Fermi velocity", "method": {"name": "r²SCAN", "program": "The DFT code and BoltzTraP2 26.3.1", "known_error": "In our tests on 28 metals, its plasma frequencies missed the measured ones by 13% in the median and were mostly too high, most of all in the magnets Fe and FeSn, at 1.7 and 2.6 times the measured."}, "notes": ["BoltzTraP2 interpolated the bands from 2079 irreducible k-points. The sums over the Fermi surface are at 300 K, without spin–orbit coupling. The plasma frequency is Drude's, unscreened. All electrons are taken to have one mean free path λ, which isn't calculated. Correlations that make electrons heavier are left out."], "values": {"plasma_frequency_eV": 4.84, "rms_fermi_velocity_1e5_m_per_s": 5.26, "resistivity_times_mean_free_path_1e-16_ohm_m2": 12.5, "lowest_plasma_frequency_eV": 2.76, "highest_plasma_frequency_eV": 5.59, "resistivity_times_mean_free_path_along_best_axis_1e-16_ohm_m2": 9.69, "resistivity_times_mean_free_path_along_worst_axis_1e-16_ohm_m2": 30.3}, "structure": {"cell": {"a": 3.155, "c": 16.071}, "sites": [["Sc", "2g", 0, 0, 0.2033], ["Sc", "2g", 0, 0, 0.4005], ["W", "1a", 0, 0, 0], ["Ru", "1d", 0.5, 0.5, 0.5], ["Ru", "2h", 0.5, 0.5, 0.0912], ["Ru", "2h", 0.5, 0.5, 0.297]], "relaxed_in": "r²SCAN", "starting_structure": "a calculated one from the Alexandria database"}, "ground_state": {"method": "r²SCAN", "program": "dft", "energy_above_hull_meV_per_atom": 70, "magnetic_order": "none"}, "notes_on_the_results": {"notes": ["The plasma frequency is 5.59 eV in the ab plane and 2.76 along c, with a root mean square of 4.84. On their own k-mesh, these sums have 0.52 states per eV and atom at the Fermi level.", "The resistivity times λ is 9.69 × 10⁻¹⁶ Ω m² in the ab plane and 30.3 along c, with a harmonic mean of 12.5."]}, "run_times": {"this_property": ["r²SCAN single point with band energies (10 atoms, 324 k-points, bands at 63 k-points): 18 s on 4 vCPUs (AMD EPYC).", "r²SCAN single point with band energies, 9 runs (10 atoms, 324 k-points): from 11 s (bands at 144 k-points) to 22 s (bands at 1,039 k-points) on 16 vCPUs (AMD EPYC), summing to 2.6 min.", "BoltzTraP2, band interpolation and Boltzmann transport, 5 runs (10 atoms, 10 bands): from 6 s (63 irreducible k-points) to 52 s (2,079 irreducible k-points) on 4 vCPUs (AMD EPYC), summing to 99 s.", "Together these used 49 vCPU-minutes."]}}